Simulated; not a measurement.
{"formula": "Bi4Te3S3", "space_group": "R3m", "property": "dielectric response", "method": {"name": "r²SCAN perturbation theory for the field, and r²SCAN+rVV10 finite displacements for the vibrations, at 0 K", "program": "dft", "known_error": "In our tests of r²SCAN on salts of Pb or Bi, without spin–orbit coupling, the static permittivity was typically 17% from the measured one and up to 68% (12 crystals), and the electronic permittivity was typically 26% too low where it was over 10 (6 crystals)."}, "notes": ["r²SCAN can greatly overstate the polar distortion of a salt of Pb or Bi, and the frequencies and the static permittivity may then be well off.", "The indices and the reflectance, at normal incidence, hold well below the gap and above the vibrations, and the polarisability is by Clausius and Mossotti's relation. A single permittivity is a mean over directions, and the single index and the reflectance follow from the mean electronic permittivity. The principal indices are listed lowest first, and the birefringence is their spread.", "Tensors have x along a and y in the plane of a and b, and a Born tensor is that of the atom at its site's listed position, with a row for each direction of the field. An element's sites are numbered in the structure's order.", "The listed frequencies are harmonic, at Γ and transverse, with each degenerate set given once. Stability away from Γ wasn't calculated.", "The static permittivity is for a cell that keeps its shape, so it leaves out any part from a piezoelectric strain.", "The remaining notes are on the crystal's structure and ground state.", "Without spin–orbit coupling, the gap in r²SCAN+rVV10 of a compound of Pb, Bi or Po can be far wider than the real one, as it is in PbTe and Bi₂Te₃.", "With spin–orbit coupling a gap in r²SCAN+rVV10 is usually too narrow, so it needn't be nearer the real one than the gap without."], "caution": "Some of these results are doubtful; see the notes after them.", "structure": {"cell": {"a": 4.197, "c": 59.633}, "sites": [["Bi", "3a", 0, 0, 0], ["Bi", "3a", 0, 0, 0.1013], ["Bi", "3a", 0, 0, 0.4937], ["Bi", "3a", 0, 0, 0.6072], ["Te", "3a", 0, 0, 0.1907], ["Te", "3a", 0, 0, 0.4046], ["Te", "3a", 0, 0, 0.9103], ["S", "3a", 0, 0, 0.3038], ["S", "3a", 0, 0, 0.689], ["S", "3a", 0, 0, 0.7979]], "relaxed_in": "r²SCAN+rVV10", "starting_structure": "a calculated one from the Materials Project"}, "values": {"static_permittivity": 65.6, "electronic_permittivity": 16.8, "ionic_permittivity": 48.8, "refractive_index": 4.1, "principal_refractive_indices": [3.436, 4.398, 4.398], "birefringence": 0.962, "reflectance_below_the_gap": 0.37, "electronic_polarisability_Å3_per_formula_unit": 60.8, "static_permittivity_tensor": [[90.6, 0, 0], [0, 90.6, 0], [0, 0, 15.6]], "electronic_permittivity_tensor": [[19.3, 0, 0], [0, 19.3, 0], [0, 0, 11.8]], "born_charges_e": [{"site": "Bi1", "mean": 5.73, "tensor": [[7.14, 0, 0], [0, 7.14, 0], [0, 0, 2.9]]}, {"site": "Bi2", "mean": 4.74, "tensor": [[5.89, 0, 0], [0, 5.89, 0], [0, 0, 2.45]]}, {"site": "Bi3", "mean": 4.98, "tensor": [[6.24, 0, 0], [0, 6.24, 0], [0, 0, 2.48]]}, {"site": "Bi4", "mean": 4.44, "tensor": [[5.47, 0, 0], [0, 5.47, 0], [0, 0, 2.38]]}, {"site": "Te1", "mean": -2.57, "tensor": [[-3.25, 0, 0], [0, -3.25, 0], [0, 0, -1.22]]}, {"site": "Te2", "mean": -2.13, "tensor": [[-2.93, 0, 0], [0, -2.93, 0], [0, 0, -0.53]]}, {"site": "Te3", "mean": -1.82, "tensor": [[-2.56, 0, 0], [0, -2.56, 0], [0, 0, -0.33]]}, {"site": "S1", "mean": -4.76, "tensor": [[-5.44, 0, 0], [0, -5.44, 0], [0, 0, -3.41]]}, {"site": "S2", "mean": -3.56, "tensor": [[-4.65, 0, 0], [0, -4.65, 0], [0, 0, -1.38]]}, {"site": "S3", "mean": -5.04, "tensor": [[-5.89, 0, 0], [0, -5.89, 0], [0, 0, -3.34]]}], "infrared_active_frequencies_cm-1": [15, 26, 35, 36, 59, 69, 84, 96, 113, 133, 154, 160, 165, 167, 206, 211, 232, 238], "permittivity_that_each_adds": [0.57, 0.01, 2.28, 0.76, 0.01, 0.04, 38.3, 0.01, 0.13, 3.45, 0.11, 0.02, 0.0, 2.03, 1.05, 0.04, 0.01, 0.0], "other_optical_frequencies_cm-1": [], "highest_polar_longitudinal_frequency_cm-1": 239}, "ground_state": {"method": "r²SCAN+rVV10", "program": "dft", "energy_above_hull_meV_per_atom": 14, "magnetic_order": "none"}, "notes_on_the_results": {"notes": ["The least direct gap is only 0.54 eV in r²SCAN, whose gaps are usually too narrow, and spin–orbit coupling is left out, so the electronic permittivity and the figures that follow from it may be far off.", "Of the 48.8 that the ions add to the mean permittivity, 38.3 comes from the vibration at 84 cm⁻¹ (kinetic energy 37% Bi, 35% Te and 28% S). The lowest vibration that adds 0.1 or more is at 15 cm⁻¹ (72% Bi and 23% Te), and adds 0.57. The polar vibrations' mean frequency, weighted by what each adds and taken over inverse squares, is 67 cm⁻¹.", "The lowest optical vibration's kinetic energy is 72% Bi and 23% Te, and the highest one's 94% S.", "The lowest frequency is too near zero to tell whether the crystal would distort, since for such a vibration a real one under 20 cm⁻¹ can't be told from an imaginary one.", "Spin–orbit coupling closes the gap in r²SCAN+rVV10, so these values, which leave it out, may be far off."]}, "run_times": {"this_property": ["r²SCAN+rVV10 finite-difference Γ-point phonons with their ground state (10 atoms, 169 k-points): 2.0 min on 16 vCPUs (AMD EPYC).", "r²SCAN DFPT permittivity and Born charges with their ground state (10 atoms, 169 k-points, 392-point k-mesh for the density and further k-points of its own for the field's response): 48 min on 4 vCPUs (AMD EPYC 7R43).", "Together these used 3.7 vCPU-hours."]}}